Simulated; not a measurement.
{"material": "amorphous Zr₀.₆Tm₀.₄O₁.₅₄N₀.₁₇ on Si", "family": "amorphous insulators on silicon, germanium and other cubic channels", "design": {"channel": "Si", "host": "Zr", "guest": "Tm", "share": 0.4, "nitrogen": 0.1}, "what": "band alignment of amorphous Zr₀.₆Tm₀.₄O₁.₅₄N₀.₁₇ and Si(001), as the mean of 10 stacks", "method": "A stack is periodic, with two abrupt interfaces on Si(001), and has no native oxide, interlayer, hydrogen or fixed charge. The insulator has just enough extra anions to take the electrons of the faces' cut bonds. The insulator was melted and quenched between the faces by the learned potential PET-MAD, with every mass set to 25 u, under restraints that keep the channel whole, its back bonds free of anions, the anions apart and the film unpolarised. Then r²SCAN relaxed it for up to about eight steps at one k-point, with the channel's inner planes held, and lined up the two sides by the potentials at their atoms. The insulator's edges are medians over 6 cells of the glass alone, which PET-MAD quenched and r²SCAN relaxed. They are from PBE0 with 1/ε∞ of exact exchange, in one snapshot of PET-MAD's zero-point and 300 K vibrations. The channel's edges are HSE06's at r²SCAN's lattice, with the valence edge raised as spin–orbit coupling raises r²SCAN's. The code is our DFT code, but for the channel's lattice and spin–orbit shift and the glass's ε∞, which are VASP's. The optical permittivity is from r²SCAN in VASP.", "check_against_measurements": {"summary": "This method failed its check, against internal photoemission from one group on 12 channels and photoemission from seven groups on silicon. Between channels, a change in the insulator's conduction edge over the channel's valence edge was 0.68 eV off (root mean square), where 0.5 was allowed and predicting no change gives 0.70. A change of insulator was 0.69 eV off for electrons, against 0.64, and 0.87 for holes, against 0.92. Without silica, both were about twice as far off as predicting no change. Against internal photoemission, the conduction edges of insulators other than silica lay 0.5 eV too low on silicon, on average, and 0.5 eV too high on germanium. Barriers for holes were 0.7 eV too high on average, and Al₂O₃'s and HfO₂'s on silicon 0.9 to 2.3 eV too high. Nine of the alloy channels weren't compared, SiGe among them. The channel's gap, which the barrier for electrons subtracts, is unchecked, as are the density, the permittivity and the bonds.", "properties": {}}, "known_limit": "Where our DFT code holds a lanthanide's 4f shell in the core, it uses pslibrary's PAW files with an added f projector. That projector was set by agreement with VASP, so a repeat in VASP isn't wholly independent.", "caveats": ["The potential feels no long-range field, and it sets where the ions near the interface end up, and so the interface's dipole. Melting eight pairs again in r²SCAN moved their mean barriers by up to 0.7 eV, and the standard errors leave that out.", "A stack has a gap if r²SCAN gives it over 0.3 eV at its one k-point. The others are averaged in, and the mean is unsound if they are the majority.", "The learned potential treated Tm as Lu. DFT has Tm with its 4f shell in the core, so the edges leave out any 4f levels.", "By our own rule, a cell is partly crystallised if its cations' strongest Bragg peak is over half a perfect crystal's. Glassy ones have 0.15 to 0.4 of it, and some lie between.", "The hybrid's gaps of these glasses can miss those of real films by about 2 eV either way. Silica's is 9.9 eV against a measured 8.9 (Afanas'ev and Stesmans, 2000)."], "why_null": "On silicon, melts by this potential put the conduction edges of Al₂O₃, AlN and ZrO₂ 0.9 to 1.7 eV below those from internal photoemission, so such melts' barriers are left null where the cations are mostly Al or mostly Zr.", "against_photoemission": "This very pair wasn't compared. In the check's ZrO₂ on Si, the insulator's conduction edge over the channel's valence edge is 0.57 eV below the median of 3 series of measurements (whose values span 1.0 eV), and the barrier for holes is 0.30 eV above the median of 3 series of measurements (whose values span 0.6 eV). Nitrogen moves the valence edge, and this design may miss by another amount.", "percent_of_stacks_with_a_gap": 100.0, "channel_gap_ev": 1.117, "values": {"electron_barrier_ev": null, "hole_barrier_ev": null, "insulator_gap_ev": 4.985, "density_g_cm3": 6.7, "optical_permittivity": 4.433}, "standard_errors_of_sampling": {"electron_barrier_ev": null, "hole_barrier_ev": null, "insulator_gap_ev": 0.088, "density_g_cm3": 0.102, "optical_permittivity": 0.071}, "standard_deviation_between_stacks_ev": 0.478, "with_the_glass_edges_from": {"r2scan": {"electron_barrier_ev": null, "hole_barrier_ev": null}, "hse06": {"electron_barrier_ev": null, "hole_barrier_ev": null}, "dielectric_dependent_pbe0_at_rest": {"electron_barrier_ev": null, "hole_barrier_ev": null}}, "partly_crystallised_but_counted_with_the_rest": {"stacks": "0 of 10", "cells_of_the_glass": "0 of 6"}, "definitions": "The barrier for holes is the channel's valence edge less the insulator's, and that for electrons is the insulator's conduction edge less the channel's. By our own rule, the glass's valence edge passes over one filled level for every 20 anions, which in oxides usually puts it 0.2 to 0.7 eV under the highest, and with nitrogen can put it further. Its conduction edge passes over up to as many empty levels that are spread over fewer than ten atoms.", "run_times": ["r²SCAN and HSE06 on the channel's crystal in our DFT code (8 atoms): 26 s on 16 vCPUs (Intel Xeon).", "melt, quench and vibrations of the glass with PET-MAD, 6 runs (95 atoms): 1,301 to 2,140 s each on 4 vCPUs (AMD EPYC, Intel Xeon).", "r²SCAN relaxation of the glass in our DFT code, 6 runs (95 atoms): 173 to 397 s each on 16 vCPUs (AMD EPYC, Intel Xeon).", "levels of the glass in our DFT code, once with HSE06 and twice with dielectric-dependent PBE0, 6 runs (95 atoms): 188 to 353 s each on 16 vCPUs (AMD EPYC, Intel Xeon).", "melt and quench of the insulator on the channel with PET-MAD, 10 runs (212 atoms): 607 to 1,398 s each on 16 vCPUs (AMD EPYC, Intel Xeon).", "r²SCAN relaxation of the stack in our DFT code, 10 runs (212 atoms): 144 to 315 s each on 16 vCPUs (AMD EPYC, Intel Xeon)."]}